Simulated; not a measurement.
{"formula": "BaCuP2O7", "space_group": "P-1", "property": "band gap", "method": {"name": "HSE06, without phonons or spin–orbit coupling", "program": "dft", "known_error": "In our tests on nine magnetic oxides of copper, HSE06's gap was always wider than the measured one, by 1.4 eV on average."}, "notes": ["Whether the gap is direct is judged in the zone of the magnetic cell, which is twice as large as the crystal's primitive cell and folds its bands.", "Excitations within a partly filled d shell can absorb light far below this gap.", "The remaining notes are on the crystal's structure and ground state.", "r²SCAN can choose the wrong magnetic order, or give one to a crystal that really has none."], "values": {"band_gap_eV": 4.32, "gap_type": "indirect", "least_direct_gap_eV": 4.36, "sizes_of_the_largest_moments_within_atomic_spheres_μB": {"Cu": 0.79}}, "structure": {"cell": {"a": 5.225, "b": 7.425, "c": 7.598, "alpha": 103.08, "beta": 91.38, "gamma": 95.75}, "sites": [["Ba", "2i", 0.1946, 0.2764, 0.4268], ["Cu", "2i", 0.1803, 0.1441, 0.9018], ["P", "2i", 0.2885, 0.6885, 0.9019], ["P", "2i", 0.3106, 0.7662, 0.283], ["O", "2i", 0.0871, 0.888, 0.2949], ["O", "2i", 0.0908, 0.8325, 0.9163], ["O", "2i", 0.2184, 0.5234, 0.7499], ["O", "2i", 0.2739, 0.6205, 0.0897], ["O", "2i", 0.2983, 0.6564, 0.4275], ["O", "2i", 0.4282, 0.1189, 0.7111], ["O", "2i", 0.4368, 0.2189, 0.1012]], "relaxed_in": "r²SCAN", "starting_structure": "a measured one from the Crystallography Open Database"}, "ground_state": {"method": "r²SCAN", "program": "dft", "energy_above_hull_meV_per_atom": 0, "band_gap_eV": 1.83, "magnetic_order": "antiferromagnetic"}, "run_times": {"this_property": ["HSE06 single point with band energies (44 atoms, 12 k-points, bands at 4 k-points, spin-polarised): 6.5 min on 32 vCPUs (AMD EPYC)."]}}